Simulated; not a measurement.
{"material": "amorphous B₅₃C₃₀Si₁₇ at 1.852 g/cm³", "family": "covalent amorphous films", "design": {"base": "B", "second": "Si", "second_percent": 17, "third": "C", "third_percent": 30, "fourth": null, "fourth_percent": 0, "packing": 71}, "nominal_atomic_percent": {"B": 53.0, "C": 30.0, "Si": 17.0}, "method": "One cell of this glass, which learned potentials quenched from the melt and DFT then relaxed. One cell's values scatter about the glass's. Springs hindered gas molecules from forming while it was hot, and where there is Si they also hinder any O from bonding to C or H. The density is an input. So fast a quench leaves far more dangling bonds than a real film has, and the composition may really crystallise or unmix. VASP then calculated the cells in r²SCAN+rVV10 at one k-point, without spin. A cell counts as relaxed if no force is over 0.15 eV/Å. A learned potential proposes how the ions follow a strain or a field, and directions in which it slides are pinned. That can leave one cell's modulus a fifth too high. The moduli are Voigt's averages, an upper bound. Neighbours are counted within 0.4 Å of the sum of their covalent radii but not across four-membered rings, and their means are over the atoms other than hydrogen. The mean bond length averages each kind of bond's median, and leaves out bonds to hydrogen. The formation energy is from the elements' crystals and molecules, whose runs had their own cutoff and k-meshes, with no correction. The electrons' responses are plain r²SCAN's. The spectrum is of independent electrons on a finer mesh, with the empty bands raised by HSE06's shift. The index is at 633 nm, from ε∞ in a finite field, with that spectrum's dispersion. A defect's absorption can pull a cell's index below √ε∞.", "check_against_measurements": {"summary": "Against measurements on deposited films, at their measured densities, this method's mean error, and its root-mean-square error in a change, were: Young's modulus 15% high and 31% (9 cases, and 4 with no value); index 31% high and 76% (10 cases, and 7 with no value); dielectric constant κ 4% low and 23% (13 cases, and 1 with no value). Over amorphous materials of all sorts, they were 1% high and 2% for 50 bond lengths, and 1% high and 13% for 53 coordination numbers. The index did no better than predicting no change. No formation energy or thermal conductivity was compared.", "properties": {"Young's modulus": {"bar": "missed, with an error in a change of 31%, against a bar of 22% and 143% for predicting no change", "least_change_taken_as_resolved": "37%"}, "dielectric constant κ": {"bar": "missed, with an error in a change of 23%, against a bar of 15% and 40% for predicting no change", "least_change_taken_as_resolved": "27%"}, "mean bond length": {"bar": "missed, with an error in a change of 2.7% among films, against a bar of 2% and 22% for predicting no change", "least_change_taken_as_resolved": "4%"}, "mean coordination number": {"bar": "missed, with an error in a change of 13% (15% among films), against a bar of 10% and 69% for predicting no change", "least_change_taken_as_resolved": "17%"}}, "failed": {"refractive index": "an error in a change of 76%, against a bar of 3.5% and 18% for predicting no change"}}, "atoms_in_the_cell": {"B": 54, "C": 30, "Si": 17}, "density_g_per_cm3": 1.852, "mean_coordination": 4.158, "mean_bond_length_angstrom": 1.776, "formation_energy_ev_per_atom": 0.43, "pressure_gpa": -5.429, "bulk_modulus_gpa": 68.347, "shear_modulus_gpa": 57.622, "hse06_gap_between_levels_at_gamma_ev": 0.637, "failures": ["It gave no response to a field. Its gap in r²SCAN is under 0.25 eV, which is too narrow for a finite field."], "structure_from_the_learned_potential": {"cubic_cell_side_angstrom": 10.842, "positions_angstrom": {"B": [[10.637, 8.733, 10.645], [3.103, 10.796, 1.364], [1.522, 10.737, 10.815], [9.356, 10.77, 2.914], [0.095, 0.457, 3.234], [6.922, 2.912, 7.269], [5.429, 8.664, 7.23], [7.939, 2.079, 8.587], [7.712, 0.022, 0.111], [0.119, 6.508, 5.982], [0.867, 1.447, 1.893], [7.275, 0.88, 9.55], [4.993, 8.157, 5.521], [8.919, 4.597, 5.937], [6.252, 6.413, 5.589], [7.119, 0.583, 5.336], [10.816, 2.268, 3.225], [5.637, 9.692, 1.099], [4.488, 1.429, 6.584], [8.399, 1.78, 7.069], [0.816, 5.876, 7.493], [6.046, 7.578, 3.021], [4.708, 6.961, 10.54], [0.885, 3.258, 2.384], [2.32, 4.142, 2.014], [8.861, 4.806, 8.104], [8.786, 0.511, 1.305], [3.015, 2.161, 0.258], [7.478, 4.502, 6.995], [3.148, 9.912, 6.491], [3.48, 9.591, 10.227], [5.041, 10.621, 7.473], [7.046, 6.343, 0.411], [5.207, 2.767, 7.234], [10.8, 6.885, 1.125], [1.499, 8.964, 1.581], [10.443, 5.135, 8.496], [10.483, 0.091, 1.55], [8.015, 3.099, 5.822], [8.877, 1.528, 5.57], [2.984, 0.646, 8.716], [10.616, 6.96, 8.534], [0.01, 4.25, 1.504], [10.43, 5.028, 6.787], [7.247, 9.056, 6.392], [7.638, 3.775, 8.678], [1.539, 9.139, 8.57], [4.716, 0.668, 10.036], [9.622, 1.373, 4.035], [7.0, 9.612, 3.56], [7.753, 1.982, 4.422], [3.063, 4.976, 0.354], [6.164, 1.312, 7.568], [5.532, 9.907, 5.812]], "C": [[3.653, 8.039, 9.929], [3.63, 1.834, 9.665], [6.129, 6.478, 9.925], [4.394, 10.492, 0.437], [7.092, 9.802, 5.142], [2.133, 5.44, 10.04], [2.075, 1.089, 0.92], [0.454, 9.854, 0.687], [9.845, 5.627, 5.5], [10.343, 5.382, 0.746], [4.18, 6.055, 0.89], [3.359, 3.515, 1.022], [5.715, 7.211, 4.506], [9.133, 6.307, 8.79], [4.077, 9.407, 5.216], [5.685, 9.195, 2.656], [2.605, 9.713, 2.49], [2.196, 10.329, 9.445], [8.302, 9.724, 2.769], [9.629, 7.814, 0.576], [6.981, 6.852, 1.932], [6.743, 5.83, 6.805], [2.205, 8.817, 7.14], [5.717, 0.655, 6.079], [3.495, 0.401, 7.237], [0.527, 8.14, 9.324], [6.959, 9.417, 0.271], [7.023, 8.588, 7.805], [1.434, 7.398, 1.378], [5.8, 0.269, 8.898]], "Si": [[1.254, 8.126, 5.673], [8.938, 6.242, 10.682], [2.692, 5.426, 8.23], [6.94, 9.682, 9.304], [0.524, 4.573, 10.139], [2.715, 6.175, 2.088], [7.177, 6.819, 8.292], [4.071, 9.332, 3.436], [6.121, 4.544, 9.852], [1.949, 7.268, 10.346], [5.047, 4.413, 1.16], [3.679, 7.727, 8.007], [4.188, 3.464, 8.718], [1.305, 9.868, 3.882], [7.163, 4.916, 2.142], [8.349, 2.125, 2.528], [8.115, 8.428, 1.418]]}}, "structure_relaxed_by_dft": {"cubic_cell_side_angstrom": 10.842, "positions_angstrom": {"B": [[10.611, 8.769, 10.637], [3.111, 0.009, 1.337], [1.514, 10.797, 10.778], [9.408, 10.753, 3.007], [0.114, 0.575, 3.284], [6.966, 2.844, 7.381], [5.412, 8.661, 7.206], [8.067, 2.092, 8.654], [7.707, 10.804, 0.145], [0.102, 6.445, 5.94], [0.95, 1.497, 1.996], [7.483, 0.864, 9.634], [4.999, 8.122, 5.524], [8.933, 4.506, 5.951], [6.261, 6.411, 5.597], [7.186, 0.548, 5.416], [0.035, 2.368, 3.329], [5.604, 9.649, 1.05], [4.527, 1.379, 6.621], [8.333, 1.725, 7.085], [0.776, 5.899, 7.48], [6.049, 7.539, 3.006], [4.703, 6.989, 10.521], [0.992, 3.249, 2.486], [2.224, 4.271, 1.886], [8.894, 4.756, 8.153], [8.634, 0.255, 1.505], [2.988, 2.221, 0.209], [7.408, 4.472, 7.03], [3.134, 9.887, 6.47], [3.477, 9.607, 10.207], [5.01, 10.506, 7.509], [7.06, 6.324, 0.409], [5.231, 2.718, 7.318], [10.77, 6.891, 1.17], [1.49, 9.008, 1.559], [10.481, 5.163, 8.549], [10.555, 10.803, 1.692], [7.962, 3.063, 5.863], [8.77, 1.437, 5.562], [3.0, 0.651, 8.709], [10.617, 7.0, 8.514], [0.322, 4.144, 1.203], [10.305, 4.941, 6.894], [7.225, 9.001, 6.337], [7.621, 3.774, 8.714], [1.508, 9.186, 8.58], [4.751, 0.704, 9.975], [9.582, 1.433, 4.027], [6.966, 9.615, 3.512], [7.751, 2.057, 4.408], [3.033, 5.051, 0.322], [6.16, 1.279, 7.516], [5.514, 9.902, 5.762]], "C": [[3.65, 8.074, 9.916], [3.635, 1.863, 9.63], [6.155, 6.509, 9.928], [4.387, 10.506, 0.396], [7.074, 9.786, 5.096], [2.136, 5.527, 9.987], [2.056, 1.141, 0.898], [0.461, 9.9, 0.64], [9.893, 5.481, 5.48], [10.394, 5.398, 0.884], [4.179, 6.085, 0.872], [3.343, 3.565, 0.953], [5.748, 7.181, 4.492], [9.124, 6.31, 8.824], [4.048, 9.362, 5.202], [5.652, 9.148, 2.608], [2.598, 9.772, 2.462], [2.204, 10.341, 9.442], [8.251, 9.823, 2.694], [9.624, 7.843, 0.564], [6.972, 6.766, 1.956], [6.76, 5.829, 6.825], [2.155, 8.839, 7.151], [5.709, 0.644, 5.981], [3.517, 0.36, 7.239], [0.481, 8.205, 9.314], [6.893, 9.346, 0.226], [7.03, 8.599, 7.782], [1.41, 7.445, 1.38], [5.833, 0.317, 8.834]], "Si": [[1.036, 8.176, 5.775], [9.011, 6.198, 10.729], [2.688, 5.472, 8.186], [7.049, 9.752, 9.277], [0.586, 4.555, 10.159], [2.705, 6.241, 2.11], [7.229, 6.833, 8.321], [4.047, 9.293, 3.415], [6.119, 4.577, 9.87], [1.911, 7.328, 10.334], [5.007, 4.442, 1.212], [3.656, 7.749, 7.978], [4.16, 3.562, 8.689], [1.314, 9.956, 3.902], [7.168, 4.799, 2.117], [8.195, 2.168, 2.497], [8.09, 8.433, 1.378]]}}, "run_times": ["melt and quenches on learned NEPs in LAMMPS, and an anneal on PET-MAD-S 1.6, 6 runs (99 to 101 atoms): 3,631 to 4,874 s each on 4 vCPUs (AMD EPYC).", "r²SCAN+rVV10 relaxation in VASP, 3 runs (99 to 101 atoms): 902 to 1,583 s each on 16 vCPUs (AMD EPYC, Intel Xeon).", "a step, with no result: 66 s on 16 vCPUs (AMD EPYC).", "r²SCAN+rVV10 elastic constants in VASP, 2 runs (101 atoms): 968 to 1,016 s each on 16 vCPUs (AMD EPYC, Intel Xeon).", "HSE06 levels in VASP (101 atoms): 67 s on 16 vCPUs (Intel Xeon).", "r²SCAN optical spectrum in VASP (101 atoms): 373 s on 16 vCPUs (AMD EPYC).", "r²SCAN+rVV10 elastic constants in VASP, with no result: 361 s on 16 vCPUs (AMD EPYC)."]}